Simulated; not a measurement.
{"formula": "SrZrO3", "space_group": "Pnma", "property": "lattice thermal conductivity", "of": {"temperature_K": 300}, "method": {"name": "the phonons' Boltzmann equation with three-phonon, four-phonon and isotope scattering, and wave-like tunnelling between branches, on forces from r²SCAN", "program": "The DFT code, phono3py 4.13 and FourPhonon 1.3, with our own scripts for the force constants", "known_error": "In our test of r²SCAN near 300 K on 44 crystals that are bonded in three dimensions, it lay typically 13% above single crystals' measured values and 50% above polycrystals', and one in ten was off by a factor of 2."}, "notes": ["The conductivity is a mean over directions, for the perfect lattice as it is at 0 K, whether or not that survives to this temperature.", "The force constants were fitted to the forces in 70 randomly displaced supercells, with Born charges found by perturbation theory with r²SCAN.", "The strongest bonds set the cubic forces' share, which says little of a loosely held atom.", "The carriers' medians are weighted by the heat that each mode carries, and that of the free path needn't be the product of the other two. These medians follow whichever modes still carry the heat, so more scattering can raise them.", "Branches are counted from the lowest at each wavevector.", "The phonons' mesh has 405 wavevectors, and a listed mode's share of the heat is that of all its equivalent wavevectors together. The modes nearest Γ also stand for the longer waves that the mesh misses, so their shares, and those of the lowest frequencies, depend on the mesh.", "Tunnelling between branches is in the conductivity, and is left out of the shares of the heat and of the medians. Tunnelling isn't calculated again for any figure in grains, with one isotope or without four-phonon scattering.", "The grains' walls are taken to scatter every phonon.", "Wavevectors q are in the reciprocal axes of the conventional cell.", "The remaining notes are on the crystal's structure and ground state.", "The gap in r²SCAN is typically 20 to 30% too narrow, by our tests."], "values": {"conductivity_W_per_m_K": 3.8, "conductivity_by_axis_W_per_m_K": {"a": 3.8, "b": 4.0, "c": 3.7}, "isotopically_pure_conductivity_W_per_m_K": 3.9, "conductivity_in_100_nm_grains_W_per_m_K": 2.9, "lattice_thermal_diffusivity_mm2_per_s": 1.6, "isochoric_heat_capacity_MJ_per_m3_K": 2.45, "heat_carriers": {"median_free_path_nm": 21, "median_speed_km_per_s": 3.2, "median_lifetime_ps": 6.1, "percent_of_heat_capacity_that_carries_half_the_heat": 0.54}, "frequency_below_which_heat_is_carried_cm-1": {"50%": 72, "90%": 290}, "percent_of_heat_by_frequency_cm-1": {"0 to 50": 35, "50 to 100": 29, "100 to 150": 8, "150 to 200": 10, "200 to 250": 6, "250 to 300": 3, "300 to 350": 3, "350 to 400": 3, "over 400": 4}, "percent_of_heat_by_branch": {"1": 19, "2": 22, "3": 22, "4": 1, "5": 0, "6": 1, "7 to 60": 36}, "modes_that_carry_the_most_heat": [{"branch": 3, "at": "q = (0, 0, 1/9)", "equivalent_wavevectors": 2, "frequency_cm-1": 44, "speed_km_per_s": 6.7, "lifetime_ps": 25, "percent_of_heat": 4.0}, {"branch": 3, "at": "q = (1/9, 0, 0)", "equivalent_wavevectors": 2, "frequency_cm-1": 44, "speed_km_per_s": 6.6, "lifetime_ps": 24, "percent_of_heat": 3.8}, {"branch": 3, "at": "q = (1/9, 1/5, 0)", "equivalent_wavevectors": 4, "frequency_cm-1": 72, "speed_km_per_s": 6.6, "lifetime_ps": 11, "percent_of_heat": 3.5}, {"branch": 2, "at": "q = (1/9, 0, 0)", "equivalent_wavevectors": 2, "frequency_cm-1": 26, "speed_km_per_s": 4.0, "lifetime_ps": 51, "percent_of_heat": 3.0}, {"branch": 2, "at": "q = (0, 0, 1/9)", "equivalent_wavevectors": 2, "frequency_cm-1": 25, "speed_km_per_s": 3.9, "lifetime_ps": 49, "percent_of_heat": 2.7}, {"branch": 3, "at": "q = (0, 1/5, 0)", "equivalent_wavevectors": 2, "frequency_cm-1": 58, "speed_km_per_s": 6.7, "lifetime_ps": 12, "percent_of_heat": 2.7}, {"branch": 3, "at": "q = (0, 1/5, 1/9)", "equivalent_wavevectors": 4, "frequency_cm-1": 72, "speed_km_per_s": 6.4, "lifetime_ps": 8.6, "percent_of_heat": 2.7}, {"branch": 1, "at": "q = (0, 1/5, 0)", "equivalent_wavevectors": 2, "frequency_cm-1": 32, "speed_km_per_s": 3.8, "lifetime_ps": 37, "percent_of_heat": 2.6}], "heat_capacity_weighted_anharmonic_linewidth_percent_of_frequency": 3.1, "cubic_forces_at_classical_thermal_displacements_percent_of_harmonic": 14, "four_phonon_percent_of_heat_carrying_phonons_scattering": 11, "tunnelling_percent_of_conductivity": 15}, "measured": ["Measured: thermal conductivity 0.0226 W/(cm K), or 2.26 W/(m K) (ceramic, 298.2 K, 88% dense).", "Measured: thermal conductivity 0.0226 W/(cm K) (ceramic, 298.2 K, 88% dense)."], "structure": {"cell": {"a": 5.84, "b": 8.209, "c": 5.793}, "sites": [["Sr", "4c", 0.0306, 0.25, 0.4933], ["Zr", "4a", 0, 0, 0], ["O", "4c", 0.4812, 0.25, 0.5745], ["O", "8d", 0.2145, 0.5393, 0.7143]], "relaxed_in": "r²SCAN", "starting_structure": "a measured one from the Crystallography Open Database"}, "ground_state": {"method": "r²SCAN", "program": "dft", "energy_above_hull_meV_per_atom": 0, "magnetic_order": "none"}, "notes_on_the_results": {"notes": ["The conductivity would be 11% higher without four-phonon scattering, and unchanged in the relaxation-time approximation.", "Our own correction for the longest sound waves, which phono3py's mesh samples poorly, gives 14% of the conductivity.", "A separate calculation of its harmonic spectrum, by frozen waves, found no imaginary mode at its own wavevectors."]}, "run_times": {"this_property": ["Drawing of randomly displaced supercells: 2 s on 4 vCPUs (Intel Xeon).", "r²SCAN single point, 74 runs: from 8 s (60 atoms, 6 k-points) to 58 s (100 atoms, 3 k-points) on 16 vCPUs, summing to 24 min.", "r²SCAN DFPT permittivity and Born charges with their ground state (20 atoms, 36 k-points, 144-point k-mesh for the field's response in a reduced basis): 65 s on 16 vCPUs (AMD EPYC).", "phono3py and FourPhonon, phonon Boltzmann transport with three-phonon scattering and randomly sampled four-phonon processes, after a fit of force constants to given forces (20 atoms, 405 three-phonon q-points): 3.5 min on 16 vCPUs (AMD EPYC).", "Together these used 7.6 vCPU-hours."]}}